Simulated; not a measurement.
{"formula": "VCr5Rh6", "space_group": "Immm", "property": "magnetic ground state among collinear orders", "method": {"name": "r²SCAN", "program": "dft", "known_error": "On metals of V to Ni other than oxides and halides in our tests, it told rightly whether a magnet has a net moment or is an antiferromagnet in 82 of 96, made strong magnets' net moments 14% too large on average, and gave moments to 13 of 22 that have no magnetic order. Its competing phases and elements may have used any of our builds. Put on one zero, their energies agreed within 0.13 meV per atom in nine of ten, but about one magnetic run in fifty ended in another state."}, "notes": ["The moments are spins alone, and a site's is that within a sphere whose radius is about 0.4 of its atom's shortest bond.", "A label such as Cr1 counts that element's sites, in the structure's order.", "r²SCAN puts the magnetic metals Cr, Fe and Co too low in energy beside many of their compounds, so one that has been made can seem unstable, most of all where that element is among its competing phases.", "Plain r²SCAN's moments in the antiferromagnetic metals that we tested were about right where the measured ones are large, but 1 to 2 μB too high where those are about 2 μB or less. Plain r²SCAN also gives moments, small or large, to many metals that have no magnetic order.", "r²SCAN's large moments on Cr made several metals' volumes over 5% too large in our tests."], "caution": "Some of these results are doubtful; see the notes after them.", "values": {"magnetic_order": "antiferromagnetic", "kind_of_order_is_decided_in_this_method": true, "net_moment_μB_per_formula_unit": 0.0, "site_moments_μB": {"V": [0.3, -0.3], "Cr1": [3.0, -3.0], "Cr2": [2.96, -2.96], "Cr3": [2.77, -2.77], "Rh2": [0.04, -0.04]}, "list_of_orders": [{"order": "the ground state's order (spins opposed in all of the Cr1–Cr2 pairs at 2.67 Å, all of the Cr2–Cr3 pairs at 2.72 Å and none at 3.60 Å)", "energy_meV_per_magnetic_atom": -322}, {"order": "spins opposed in all of the Cr1–Cr2 pairs at 2.67 Å, all of the Cr2–Cr3 pairs at 2.72 Å and all at 3.60 Å", "energy_meV_per_magnetic_atom": -240}, {"order": "spins opposed in all of the Cr1–Cr2 pairs at 2.67 Å, none of the Cr2–Cr3 pairs at 2.72 Å and none at 3.60 Å", "energy_meV_per_magnetic_atom": -179}, {"order": "parallel spins", "energy_meV_per_magnetic_atom": 0}]}, "structure": {"cell": {"a": 3.918, "b": 7.174, "c": 11.622}, "sites": [["V", "2a", 0, 0, 0], ["Cr", "2d", 0.5, 0, 0.5], ["Cr", "4i", 0, 0, 0.3437], ["Cr", "4j", 0.5, 0, 0.1815], ["Rh", "4h", 0, 0.2743, 0.5], ["Rh", "8l", 0, 0.2377, 0.166]], "relaxed_in": "r²SCAN", "starting_structure": "a calculated one from the Alexandria database"}, "ground_state": {"method": "r²SCAN", "program": "dft", "energy_above_hull_meV_per_atom": 15}, "notes_on_the_results": {"notes": ["By their coarse meshes of k-points, the list's energies can be several meV off.", "Spins are opposed in all of the Cr1–Cr2 pairs at 2.67 Å and in all of the Cr2–Cr3 pairs at 2.72 Å. The spins form alternating (100) layers, 2.0 Å apart.", "This is the lowest state found from 50 collinear starts. The list's distances and energies, per Cr, are from rougher runs with fewer k-points, on one structure close to the final one. With the two compared states relaxed and with the full k-points, this state lies 252 meV per Cr below the state that parallel spins led to. Some spins of a parallel start turned over by themselves, so there is no relaxed parallel state to compare with. The list leaves out further states, from −148 up."]}}